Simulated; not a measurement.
{"formula": "YNbB4", "space_group": "Immm", "property": "Bader charges", "method": {"name": "r²SCAN, with Bader's analysis of the density", "program": "our DFT code", "known_error": "In our tests on over 100 crystals, our DFT code's and VASP's mean charges of an element differed by 0.01 e in the median, and by about 0.3 e at most, in perchlorates, where our DFT code's match a calculation with all the electrons."}, "notes": ["A Bader charge is not an oxidation state: in a salt it's usually smaller, and in an alloy it also counts how the atoms share the space.", "Our own script averages the atoms' charges, and gives any maximum of the density on a bond between two like atoms of a non-metal or metalloid to those atoms.", "Electrons between the atoms, as in an electride, count as an atom's unless the density has a maximum there."], "structure": {"cell": {"a": 3.174, "b": 5.494, "c": 7.183}, "sites": [["Y", "2a", 0, 0, 0], ["Nb", "2c", 0.5, 0.5, 0], ["B", "8l", 0, 0.3357, 0.2481]], "relaxed_in": "r²SCAN", "starting_structure": "a calculated one from the Alexandria database"}, "values": {"mean_charges_e": {"Y": 1.58, "Nb": 1.33, "B": -0.73}, "mean_basin_volumes_Å3": {"Y": 11.8, "Nb": 13.2, "B": 9.4}}, "ground_state": {"method": "r²SCAN", "program": "our DFT code", "energy_above_hull_meV_per_atom": 67, "magnetic_order": "none"}, "notes_on_the_results": {"notes": ["The remaining notes are on the crystal's structure and ground state.", "The crystal lies 67 meV per atom above another structure of this formula, one from OQMD in space group P6/mmm."]}, "run_times": {"this_property": ["Our DFT code, r²SCAN single point with Bader charges (6 atoms, 1,536 k-points): 24 s on 4 vCPUs (Intel Xeon)."]}}